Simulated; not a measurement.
{"formula": "K3Ac2NpTe6", "space_group": "C2/m", "property": "a calculation that gave no result", "of": {"calculation": "an absorption spectrum", "settings": {"gap": "HSE06", "wavelength": 589, "thickness": 500}}, "method": {"name": "an absorption spectrum, for the crystal as relaxed in r²SCAN+rVV10", "program": "dft"}, "notes": ["The remaining notes are on the crystal's structure and ground state.", "A partly filled 5f shell has several states in r²SCAN, and a calculation can end in one that is up to 0.1 eV per atom above the lowest, with another gap and another ranking of the magnetic orders.", "The ground state's moments on neptunium are the spins alone, without the orbital moments that spin–orbit coupling brings. The real moments on neptunium, and their order, may be quite different, or they may vanish.", "With moments on an open 5f shell, the gap in r²SCAN+rVV10 was typically one to two thirds of HSE06's in our tests, both without spin–orbit coupling, which may narrow them.", "With spin–orbit coupling a gap in r²SCAN+rVV10 is usually too narrow, so it needn't be nearer the real one than the gap without.", "r²SCAN+rVV10 can choose the wrong magnetic order, or give one to a crystal that really has none."], "caution": "The crystal's structure or ground state is in some doubt; see the notes after the results.", "structure": {"cell": {"a": 21.216, "b": 4.748, "c": 9.775, "beta": 105.74}, "sites": [["K", "2a", 0, 0, 0], ["K", "4i", 0.332, 0, 0.6657], ["Ac", "4i", 0.3352, 0, 0.1698], ["Np", "2c", 0, 0, 0.5], ["Te", "4i", 0.1567, 0, 0.5891], ["Te", "4i", 0.1715, 0, 0.0724], ["Te", "4i", 0.4974, 0, 0.2768]], "relaxed_in": "r²SCAN+rVV10", "starting_structure": "a calculated one from the Alexandria database"}, "ground_state": {"method": "r²SCAN+rVV10", "program": "dft", "energy_above_hull_meV_per_atom": 0, "magnetic_order": "antiferromagnetic"}, "notes_on_the_results": {"notes": ["It was stopped before it finished.", "The remaining notes are on the crystal's structure and ground state.", "The ground state's band edges weren't searched for again with spin–orbit coupling, so its gap with that may be too wide."]}, "run_times": {"this_calculation": ["r²SCAN+rVV10 single point with independent-particle optics, with its SCF unconverged, 4 runs (24 atoms, 60 k-points, spin-polarised): from 12 min (1 k-point for the optics, 124 empty bands) to 48 min (230 empty bands) on 16 vCPUs (Intel Xeon), summing to 1.8 h.", "r²SCAN+rVV10 single point with independent-particle optics, out of memory (24 atoms, 60 k-points, 230 empty bands, spin-polarised): 2 s on 32 vCPUs (Intel Xeon).", "r²SCAN+rVV10 single point with independent-particle optics (24 atoms, 60 k-points, 1 k-point for the optics, 124 empty bands, spin-polarised): 2.7 h on 32 vCPUs (Intel Xeon).", "Together these used 114 vCPU-hours."]}}